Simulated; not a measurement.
{"formula": "Cs3KNa2I6", "space_group": "C2/m", "property": "Bader charges", "method": {"name": "r²SCAN+rVV10, with Bader's analysis of the density", "program": "our DFT code", "known_error": "In our tests on over 100 crystals, our DFT code's and VASP's mean charges of an element differed by 0.01 e in the median, and by about 0.3 e at most, in perchlorates, where our DFT code's match a calculation with all the electrons."}, "notes": ["A Bader charge is not an oxidation state: in a salt it's usually smaller, and in an alloy it also counts how the atoms share the space.", "Our own script averages the atoms' charges, and gives any maximum of the density on a bond between two like atoms of a non-metal or metalloid to those atoms.", "The values leave out spin–orbit coupling.", "The remaining notes are on the crystal's structure and ground state.", "The gap of a halide in r²SCAN+rVV10 is typically 25 to 35% too narrow, by our tests.", "With spin–orbit coupling a gap in r²SCAN+rVV10 is usually too narrow, so it needn't be nearer the real one than the gap without."], "values": {"mean_charges_e": {"Cs": 0.8, "K": 0.82, "Na": 0.88, "I": -0.83}, "mean_basin_volumes_Å3": {"Cs": 41.2, "K": 22.5, "Na": 11.2, "I": 61.1}}, "structure": {"cell": {"a": 22.169, "b": 4.967, "c": 10.248, "beta": 105.82}, "sites": [["Cs", "2a", 0, 0, 0], ["Cs", "4i", 0.3371, 0, 0.6684], ["K", "2c", 0, 0, 0.5], ["Na", "4i", 0.3294, 0, 0.1613], ["I", "4i", 0.1636, 0, 0.6154], ["I", "4i", 0.1769, 0, 0.0583], ["I", "4i", 0.4842, 0, 0.2588]], "relaxed_in": "r²SCAN+rVV10", "starting_structure": "a calculated one from the Alexandria database"}, "ground_state": {"method": "r²SCAN+rVV10", "program": "our DFT code", "energy_above_hull_meV_per_atom": 49, "magnetic_order": "none"}, "run_times": {"this_property": ["Our DFT code, r²SCAN+rVV10 single point with Bader charges (12 atoms, 80 k-points): 19 s on 16 vCPUs (Intel Xeon)."]}}